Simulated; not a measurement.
{"formula": "ScZrS3", "space_group": "P2_1/m", "property": "relaxed structure and formation energy", "method": {"name": "r²SCAN", "program": "dft", "known_error": "On compounds other than oxides and halides in our tests, it missed measured formation enthalpies by 0.06 eV per atom and volumes by 1.6% on average. Its competing phases and elements may have used any of our builds. Put on one zero, their energies agreed within 0.13 meV per atom in nine of ten, but about one magnetic run in fifty ended in another state."}, "notes": ["A learned potential took the relaxation's first steps, and DFT finished it. No distortion of lower symmetry was looked for, except any that an order of spins or orbitals brings, so the crystal may be unstable against one.", "The hull is built from a list of measured and predicted phases of these elements, in the same method. Most of those were relaxed by a learned potential and then loosely by DFT, which in a few left the potential's cell as it was.", "In our tests the cohesive energies of 22 transition metals missed by 0.4 eV per atom on average, and a compound carries its elements' errors in proportion.", "The states at the Fermi level are averaged over about 0.1 eV.", "A label such as S1 counts that element's sites, in the structure's order.", "The formation energy is relative to hcp Sc (ferromagnetic in r²SCAN, unlike the real metal; the moments lower that metal by about 40 meV per Sc atom), ω-Zr (lower in r²SCAN than its usual form) and orthorhombic S₈.", "Our list of phases has no other structure of this formula, so none was compared."], "structure": {"cell": {"a": 6.466, "b": 3.659, "c": 9.251, "beta": 102.42}, "sites": [["Sc", "2e", 0.2311, 0.25, 0.4809], ["Zr", "2e", 0.3646, 0.25, 0.8471], ["S", "2e", 0.5478, 0.25, 0.3434], ["S", "2e", 0.7428, 0.25, 0.9926], ["S", "2e", 0.9867, 0.25, 0.6685]], "relaxed_in": "r²SCAN", "before_relaxation": {"source": "a calculated one from the Alexandria database", "space_group": "P2_1/m", "cell": {"a": 6.515, "b": 3.659, "c": 9.288, "beta": 103.03}, "sites": [["Sc", "2e", 0.23, 0.25, 0.4815], ["Zr", "2e", 0.3691, 0.25, 0.8501], ["S", "2e", 0.5433, 0.25, 0.3426], ["S", "2e", 0.7485, 0.25, 0.9959], ["S", "2e", 0.9886, 0.25, 0.6679]]}}, "values": {"formation_energy_eV_per_atom": -1.962, "energy_above_hull_meV_per_atom": 70, "cohesive_energy_eV_per_atom": 5.68, "band_gap_eV": 0.0, "states_at_fermi_level_per_eV_per_atom": 0.58, "unenhanced_sommerfeld_coefficient_mJ_per_K2_per_mol_of_atoms": 1.36, "density_g_per_cm3": 3.61, "volume_Å3_per_atom": 21.37, "magnetic_order": "none", "dimensions_of_bonding": 3, "is_polar": false, "nearest_neighbours_Å": {"Sc–S": 2.53, "Zr–S": 2.53}, "neighbours": {"Sc": "6 S at 2.53 to 2.65 Å and 1 Zr at 3.31 Å [ScS₆ octahedron, angles 85 to 98°]", "Zr": "6 S at 2.53 to 2.68 Å and 1 Sc at 3.31 Å [ZrS₆ octahedron, angles 83 to 93°]", "S1": "3 Sc (1 at 2.63 and 2 at 2.65 Å) and 2 Zr at 2.68 Å", "S2": "3 Zr (1 at 2.53 and 2 at 2.54 Å)", "S3": "3 Sc (2 at 2.53 and 1 at 2.59 Å) and 1 Zr at 2.64 Å"}, "shortest_distances_of_other_pairs_Å": {"Zr–Zr": 3.51, "Sc–Sc": 3.59}, "lowest_mixture_of_other_formulas": [{"formula": "Sc2S3", "space_group": "Fddd", "share_of_atoms": 0.5, "formation_energy_eV_per_atom": -2.197, "structure_is_from": "the Materials Project"}, {"formula": "Zr2S3", "space_group": "C2/m", "share_of_atoms": 0.5, "formation_energy_eV_per_atom": -1.866, "structure_is_by_analogy": true}], "energy_above_that_mixture_meV_per_atom": 70}, "notes_on_the_results": {"notes": ["Through its 6 S, Sc shares a face with 1 Zr, edges with 6 Sc, and corners with 6 Zr. Through its 6 S, Zr shares a face with 1 Sc, edges with 4 Zr, and corners with 6 Sc.", "No lower state came from starting with parallel or opposed spins."]}, "run_times": {"relaxation_and_ground_state": ["The learned potential PET-MAD, first guess at the structure, which DFT may not use (10 atoms): 12 s on 4 vCPUs (AMD EPYC).", "r²SCAN single point, 5 runs (10 atoms): from 8 s (150 k-points, light settings) to 21 s (48 k-points, spin-polarised) on 4 vCPUs, summing to 62 s.", "r²SCAN single point, 9 runs: from 7 s (10 atoms, 150 k-points, spin-polarised, light settings) to 30 s (20 atoms, 75 k-points, spin-polarised, light settings) on 16 vCPUs (AMD EPYC), summing to 2.2 min.", "r²SCAN relaxation (10 atoms, 168 k-points, 6 steps): 12 s on 16 vCPUs (AMD EPYC).", "r²SCAN single point with band energies (10 atoms, 216 k-points, bands at 306 k-points): 11 s on 16 vCPUs (AMD EPYC).", "Together these used 47 vCPU-minutes."]}}